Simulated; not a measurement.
{"formula": "YNiSn3", "space_group": "Pbcm", "property": "Mössbauer parameters", "of": {"nucleus": "119Sn"}, "method": {"name": "r²SCAN", "program": "dft", "known_error": "In our tests its isomer shifts missed 27 measured ones by 0.12 mm/s on average, and its splittings were typically a quarter off, and too large for tin(II)."}, "notes": ["The parameters are for atoms at rest. Velocities are for the γ ray of 23.87 keV. The splitting has the sign of eQVzz, for the excited level's tabulated quadrupole moment Q of −132 mb (Stone, IAEA, INDC(NDS)-0833, 2021). A site's number counts its element's sites in the structure's order.", "The isomer shift is against CaSnO₃ or SnO₂, from the density at the nucleus by a straight line that is fitted to the measured shifts of 27 sites. How well it ranks similar crystals hasn't been tested.", "Spin–orbit coupling is left out, which can move the gradients at and beside Sn. In our tests it moved some heavy elements' by next to nothing, and Bi's in Bi₂Se₃ by over half."], "caution": "The crystal's structure or ground state is in some doubt; see the notes after the results.", "values": {"sites": {"Sn1": {"isomer_shift_mm_per_s": 2.1, "quadrupole_splitting_mm_per_s": 1.61, "Vzz_1e21_V_per_m2": -19.4, "asymmetry": 0.05, "Vzz_axis": "along a"}, "Sn2": {"isomer_shift_mm_per_s": 2.11, "quadrupole_splitting_mm_per_s": -1.7, "Vzz_1e21_V_per_m2": 20.5, "asymmetry": 0.13, "Vzz_axis": "at 72° to its shortest bond (to Ni)"}, "Sn3": {"isomer_shift_mm_per_s": 2.06, "quadrupole_splitting_mm_per_s": 1.52, "Vzz_1e21_V_per_m2": -18.2, "asymmetry": 0.19, "Vzz_axis": "at 49° to its shortest bond (to Ni)"}}, "mean_isomer_shift_mm_per_s": 2.09}, "structure": {"cell": {"a": 12.462, "b": 6.067, "c": 5.969}, "sites": [["Y", "4d", 0.1998, 0.0108, 0.25], ["Ni", "4c", 0.3938, 0.25, 0], ["Sn", "4c", 0.9989, 0.25, 0], ["Sn", "4d", 0.2827, 0.517, 0.25], ["Sn", "4d", 0.4487, 0.9105, 0.25]], "relaxed_in": "r²SCAN", "starting_structure": "a calculated one from the Alexandria database"}, "ground_state": {"method": "r²SCAN", "program": "dft", "energy_above_hull_meV_per_atom": 55, "magnetic_order": "none"}, "notes_on_the_results": {"notes": ["By Löwdin's projections, Sn1's valence shell holds 1.41 s and 2.74 p electrons, of which the p orbital along the axis of Vzz holds 1.12 electrons, and the two across it 0.81 each on average; Sn2's valence shell holds 1.48 s and 2.84 p electrons, of which the p orbital along the axis of Vzz holds 0.79 electrons, and the two across it 1.03 each on average; Sn3's valence shell holds 1.50 s and 2.68 p electrons, of which the p orbital along the axis of Vzz holds 1.05 electrons, and the two across it 0.82 each on average. These counts move charge from anions to cations, so they compare only between sites with like neighbours, and to about 0.03 electron. In our tests such counts followed large changes of a gradient, but not always those of about 10%. In a few test crystals an s electron was worth about +3.6 mm/s of shift, and a p electron −0.4.", "The remaining notes are on the crystal's structure and ground state.", "Another structure of this formula, one built by analogy with a form of YNiGe₃, in space group Cmmm, lies 41 meV per atom below the crystal."]}, "run_times": {"this_property": ["r²SCAN single point with electric field gradients, 2 runs (20 atoms): 30 s (196 k-points) and 42 s (448 k-points) on 16 vCPUs (Intel Xeon).", "r²SCAN single point (20 atoms, 196 k-points): 45 s on 16 vCPUs (Intel Xeon).", "Together these used 31 vCPU-minutes."]}}